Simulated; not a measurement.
{"formula": "Zr2TiAuO", "space_group": "P4/mmm", "property": "plasma frequency and Fermi velocity", "method": {"name": "r²SCAN", "program": "The DFT code and BoltzTraP2 26.3.1", "known_error": "In our tests on 28 metals, its plasma frequencies missed the measured ones by 13% in the median and were mostly too high, most of all in the magnets Fe and FeSn, at 1.7 and 2.6 times the measured."}, "notes": ["BoltzTraP2 interpolated the bands from 1450 irreducible k-points. The sums over the Fermi surface are at 300 K, without spin–orbit coupling, averaged over magnetic domains. The plasma frequency is Drude's, unscreened. All electrons are taken to have one mean free path λ, which isn't calculated. Correlations that make electrons heavier are left out.", "These are the figures of the magnetic order that is given, and can change much with that order.", "The remaining notes are on the crystal's structure and ground state.", "r²SCAN can give a metal moments that are too large, or that the real one lacks, and can choose the wrong order."], "caution": "The crystal's structure or ground state is in some doubt; see the notes after the results.", "values": {"plasma_frequency_eV": 3.11, "rms_fermi_velocity_1e5_m_per_s": 3.61, "resistivity_times_mean_free_path_1e-16_ohm_m2": 20.2, "lowest_plasma_frequency_eV": 2.28, "highest_plasma_frequency_eV": 3.45, "resistivity_times_mean_free_path_along_best_axis_1e-16_ohm_m2": 17.0, "resistivity_times_mean_free_path_along_worst_axis_1e-16_ohm_m2": 32.5}, "structure": {"cell": {"a": 4.467, "c": 4.088}, "sites": [["Zr", "2e", 0, 0.5, 0.5], ["Ti", "1a", 0, 0, 0], ["Au", "1c", 0.5, 0.5, 0], ["O", "1b", 0, 0, 0.5]], "relaxed_in": "r²SCAN", "starting_structure": "a calculated one from the Alexandria database"}, "ground_state": {"method": "r²SCAN", "program": "dft", "energy_above_hull_meV_per_atom": 45, "magnetic_order": "antiferromagnetic"}, "notes_on_the_results": {"notes": ["The plasma frequency is 3.45 eV in the ab plane and 2.28 along c, with a root mean square of 3.11. On their own k-mesh, these sums have 0.46 states per eV and atom at the Fermi level.", "The resistivity times λ is 17.0 × 10⁻¹⁶ Ω m² in the ab plane and 32.5 along c, with a harmonic mean of 20.2.", "The remaining notes are on the crystal's structure and ground state.", "In its magnetic order, a distortion strains the crystal by up to 0.2%, which is averaged out in the structure that is given."]}, "run_times": {"this_property": ["r²SCAN single point with band energies, 8 runs (10 atoms, 512 k-points, spin-polarised): from 21 s (bands at 84 k-points) to 47 s (bands at 320 k-points) on 16 vCPUs (AMD EPYC), summing to 4.6 min.", "BoltzTraP2, band interpolation and Boltzmann transport, 4 runs (10 atoms): from 5 s (14 bands, 84 irreducible k-points) to 14 s (16 bands, 1,450 irreducible k-points) on 4 vCPUs, summing to 30 s.", "Together these used 75 vCPU-minutes."]}}